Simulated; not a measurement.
{"material": "HfO2 with Ba on 3.12% of the cation sites and W on 3.12% of the cation sites, stress-free", "series": ["Fluorite oxides with 1 Ba on cation sites and 1 W on cation sites, in a cell of 32 formula units, stress-free: the host changes", "HfO2 with 1 X on cation sites and 1 W on cation sites, in a cell of 32 formula units, stress-free: the element X changes", "HfO2 with n Ba on cation sites and n W on cation sites, in a cell of 32 formula units, stress-free: the number n changes"], "method": "Plane-wave PAW DFT in our DFT code, with static nuclei, in a neutral periodic cell of 32 formula units, Hf30BaWO64. Structures were searched with the learned potential PET-MAD, which also proposed the steps, and relaxed on r²SCAN+rVV10's forces at the k-point (¼, ¼, ¼). Values in r²SCAN, PBEsol and LDA are each relaxed again in that functional, on its own lattice, and HSE06's are single points on the r²SCAN+rVV10 structures. Energies, gaps and charges are taken on four k-points that include Γ, after a search for lower electronic states, which also tries spin in the main method, and in the others if the gap is narrow. A gap is between the last filled and the first empty level there, a defect's included. The smooth cutoff is centred at 570 eV, or 510 eV in HSE06. The cell's edges are free and its angles held, but for the monoclinic phase's own. The polar phase's long axis is a, its polar and spacer layers alternate along b, and its polar axis is c. Space groups are those of the pure oxides. Each phase was tested for a plateau by relaxing its atoms further, towards 0.001 eV/Å, and then its cell if they moved, and any fall of over 0.5 meV per formula unit was kept. The cations are in one fixed quasi-random arrangement. Coordinations are Hoppe's effective ones, with their weighted bond lengths. The search for the tetragonal phase leans against forms in which Hf and Zr lose their eighth bond, and of two searches for a sevenfold phase, one that keeps it whole is preferred to one that half collapses. Two cells' levels are lined up by the mean electrostatic potential at their O atoms. There is no vibrational, surface or interface energy.", "known_errors": ["The checks against measurements give mean differences, for r²SCAN+rVV10 unless another method is named. Our marks were set beforehand. A value's is in brackets, and changes between compositions or stresses have to be within 50% of their size, with 80% going the right way.", "The polar phase's lattice constants, against measured ones of HfO2 with Ce, Y or Zr and of ZrO2: 0.6% off on 16 values (mark 1%). This met our marks.", "The HSE06 gap, against a film of Hf0.5Zr0.5O2: 6% too high on 1 value (mark 10%). This met our marks.", "The tetragonal phase's energy over the monoclinic's at 0 K, against the heats of that change in hot HfO2 and ZrO2: 28% too high on 2 values (mark 30%); the change is 98% off. This missed our marks.", "Whether the dopants with which one lab found a high remanent polarisation (Y, La, Sr, Ba, Nd, Sm and Er) favour polar over monoclinic HfO2, at 6.25%, more than those with a low one (Al, Ga, In, Mg, Co and Ni): 42 of 42 pairs go the right way. This met our marks. The order within either group wasn't tested.", "Which way HfO2's phases move with more Y, Sr, Ba, Mg or Ce, against experiment: 5 of 6 go the right way. This met our marks. The wrong one is Mg's.", "Other dopants weren't checked, nor the effects of vacancies or strain.", "VASP's r²SCAN+rVV10 differs by 6% on 23 energies (of 36 meV per formula unit on average).", "In undoped crystals, on 33 energies (of 47 meV per formula unit on average), the differences from the RPA are 6% for r²SCAN+rVV10, 33% for r²SCAN, 13% for PBEsol, 35% for LDA and 50% for HSE06.", "A doped cell's stress-free phases are searched twice, the second time harder. So a lower form may remain.", "Another quasi-random arrangement of the dopants changed 84 energies between phases by 24% on average, and 28 meV per formula unit at most."], "doubts": ["Some of these results are doubtful; see the notes after them."], "energy_over_the_polar_phase_meV_per_formula_unit": {"monoclinic (P2₁/c)": {"r²SCAN+rVV10": -32.0, "r²SCAN": -46.1, "PBEsol": -47.3, "LDA": -38.0, "HSE06": -51.9, "methods_agree_on_the_sign": "yes"}, "antipolar orthorhombic (Pbca)": {"r²SCAN+rVV10": -23.3, "r²SCAN": -17.5, "PBEsol": -19.6, "LDA": -23.3, "HSE06": -13.8, "methods_agree_on_the_sign": "yes"}, "tetragonal (P4₂/nmc)": {"r²SCAN+rVV10": 42.2, "PBEsol": 38.9, "LDA": 35.3, "HSE06": 36.1, "methods_agree_on_the_sign": "yes among these, but there is no value in r²SCAN"}, "non-polar orthorhombic (Pbcn)": {"r²SCAN+rVV10": 30.4, "r²SCAN": -10.7, "PBEsol": 28.6, "HSE06": -32.7, "methods_agree_on_the_sign": "no among these, but there is no value in LDA"}}, "lowest_of_these": {"r²SCAN+rVV10": "monoclinic", "r²SCAN": "monoclinic", "PBEsol": "monoclinic", "LDA": "monoclinic", "HSE06": "monoclinic"}, "r²SCAN+rVV10_over_the_polar_phase_in_two_other_quasi_random_arrangements_searched_once_meV_per_formula_unit": [{"monoclinic": -37.2, "antipolar": -25.4, "tetragonal": 25.3, "Pbcn": 22.8}, {"monoclinic": -37.5, "antipolar": -18.3, "tetragonal": 41.4, "Pbcn": 22.4}], "changes": {"from": "HfO2, stress-free", "the monoclinic (P2₁/c) phase's energy over the polar phase's, in meV per formula unit": {"r²SCAN+rVV10": 12.2, "r²SCAN": 15.6, "PBEsol": 13.5, "LDA": 11.6, "HSE06": 17.4, "methods_agree_on_the_sign": "yes"}, "the antipolar orthorhombic (Pbca) phase's energy over the polar phase's, in meV per formula unit": {"r²SCAN+rVV10": -3.5, "r²SCAN": -1.5, "PBEsol": -2.9, "LDA": -4.7, "HSE06": -0.4, "methods_agree_on_the_sign": "too close to tell"}, "the tetragonal (P4₂/nmc) phase's energy over the polar phase's, in meV per formula unit": {"r²SCAN+rVV10": -39.1, "PBEsol": -36.4, "LDA": -33.0, "HSE06": -41.1, "methods_agree_on_the_sign": "yes among these, but there is no value in r²SCAN"}, "the non-polar orthorhombic (Pbcn) phase's energy over the polar phase's, in meV per formula unit": {"r²SCAN+rVV10": -35.5, "r²SCAN": -31.1, "PBEsol": -34.0, "HSE06": -28.6, "methods_agree_on_the_sign": "yes among these, but there is no value in LDA"}, "the polar phase's gap, in eV": {"r²SCAN+rVV10": -2.45, "r²SCAN": -2.35, "PBEsol": -2.16, "LDA": -2.26, "HSE06": -2.58, "methods_agree_on_the_sign": "yes"}, "the polar phase's last filled and first empty levels, in eV": {"HSE06": [0.38, -2.21]}}, "phases": {"polar orthorhombic (Pca2₁)": {"search": "PET-MAD relaxed 51 starts, of which 51 kept this phase, and r²SCAN+rVV10 refined 2.", "r²SCAN+rVV10": {"a_b_c_A": [5.255, 5.045, 5.071], "volume_per_cation_site_A3": 33.61, "by_element": {"Ba": {"coordination": 6.9, "bond_A": 2.481, "bader_charge_e": 1.53}, "Hf": {"coordination": 6.6, "bond_A": 2.13, "bader_charge_e": 2.73}, "W": {"coordination": 6.2, "bond_A": 1.973, "bader_charge_e": 3.13}, "O": {"coordination": 3.3, "bond_A": 2.122, "bader_charge_e": -1.35}}, "mean_anion_shifts_from_fluorite_A": {"tetragonal_along_a": 0.356, "polar_along_c": 0.283, "antipolar_along_c": 0.285}, "rms_shift_from_the_pure_phase_A": 0.12}, "r²SCAN": {"a_b_c_A": [5.277, 5.057, 5.088]}, "PBEsol": {"a_b_c_A": [5.251, 5.044, 5.07]}, "LDA": {"a_b_c_A": [5.201, 5.004, 5.024]}, "gap_eV": {"r²SCAN+rVV10": 2.53, "r²SCAN": 2.63, "PBEsol": 2.22, "LDA": 2.11, "HSE06": 3.56}}, "monoclinic (P2₁/c)": {"search": "PET-MAD relaxed 51 starts, of which 51 kept this phase, and r²SCAN+rVV10 refined 4.", "r²SCAN+rVV10": {"a_b_c_A": [5.251, 5.112, 5.206], "angles_deg": [90.0, 90.0, 98.8], "volume_per_cation_site_A3": 34.52, "by_element": {"Ba": {"coordination": 6.6, "bond_A": 2.469, "bader_charge_e": 1.53}, "Hf": {"coordination": 6.7, "bond_A": 2.127, "bader_charge_e": 2.72}, "W": {"coordination": 6.3, "bond_A": 1.975, "bader_charge_e": 3.13}, "O": {"coordination": 3.3, "bond_A": 2.122, "bader_charge_e": -1.35}}}, "r²SCAN": {"a_b_c_A": [5.298, 5.14, 5.203], "angles_deg": [90.0, 90.0, 99.1]}, "PBEsol": {"a_b_c_A": [5.266, 5.12, 5.198], "angles_deg": [90.0, 90.0, 99.2]}, "LDA": {"a_b_c_A": [5.204, 5.068, 5.163], "angles_deg": [90.0, 90.0, 99.1]}, "gap_eV": {"r²SCAN+rVV10": 2.32, "r²SCAN": 2.33, "PBEsol": 2.0, "LDA": 1.97, "HSE06": 3.35}, "last_filled_and_first_empty_levels'_shifts_from_the_polar_phase_eV": {"HSE06": [0.06, -0.15]}}, "antipolar orthorhombic (Pbca)": {"search": "PET-MAD relaxed 51 starts, of which 51 kept this phase, and r²SCAN+rVV10 refined 2.", "r²SCAN+rVV10": {"a_b_c_A": [5.235, 5.013, 5.07], "volume_per_cation_site_A3": 33.26, "by_element": {"Ba": {"coordination": 7.0, "bond_A": 2.496, "bader_charge_e": 1.53}, "Hf": {"coordination": 6.7, "bond_A": 2.134, "bader_charge_e": 2.73}, "W": {"coordination": 6.5, "bond_A": 1.979, "bader_charge_e": 3.14}, "O": {"coordination": 3.3, "bond_A": 2.125, "bader_charge_e": -1.35}}}, "r²SCAN": {"a_b_c_A": [5.245, 5.029, 5.087]}, "PBEsol": {"a_b_c_A": [5.232, 5.013, 5.068]}, "LDA": {"a_b_c_A": [5.191, 4.97, 5.021]}, "gap_eV": {"r²SCAN+rVV10": 2.39, "r²SCAN": 2.4, "PBEsol": 2.07, "LDA": 2.03, "HSE06": 3.43}, "last_filled_and_first_empty_levels'_shifts_from_the_polar_phase_eV": {"HSE06": [0.11, -0.02]}}, "tetragonal (P4₂/nmc)": {"search": "PET-MAD relaxed 67 starts, of which 31 kept this phase, and r²SCAN+rVV10 refined 4.", "r²SCAN+rVV10": {"a_b_c_A": [5.208, 5.092, 5.081], "volume_per_cation_site_A3": 33.69, "by_element": {"Ba": {"coordination": 7.9, "bond_A": 2.529, "bader_charge_e": 1.53}, "Hf": {"coordination": 6.5, "bond_A": 2.132, "bader_charge_e": 2.73}, "W": {"coordination": 4.9, "bond_A": 1.874, "bader_charge_e": 3.1}, "O": {"coordination": 3.2, "bond_A": 2.12, "bader_charge_e": -1.35}}, "rms_shift_from_the_pure_phase_A": 0.29, "share_of_Hf_and_Zr_with_eight_bonds_of_those_that_vacancies_allow": 0.47}, "PBEsol": {"a_b_c_A": [5.201, 5.091, 5.079]}, "LDA": {"a_b_c_A": [5.107, 5.058, 5.05]}, "gap_eV": {"r²SCAN+rVV10": 3.25, "PBEsol": 2.91, "LDA": 2.9, "HSE06": 4.31}, "last_filled_and_first_empty_levels'_shifts_from_the_polar_phase_eV": {"HSE06": [-0.3, 0.45]}}, "non-polar orthorhombic (Pbcn)": {"search": "PET-MAD relaxed 51 starts, of which 51 kept this phase, and r²SCAN+rVV10 refined 2.", "r²SCAN+rVV10": {"a_b_c_A": [5.714, 4.921, 5.214], "volume_per_cation_site_A3": 36.65, "by_element": {"Ba": {"coordination": 6.8, "bond_A": 2.537, "bader_charge_e": 1.56}, "Hf": {"coordination": 5.8, "bond_A": 2.082, "bader_charge_e": 2.73}, "W": {"coordination": 5.5, "bond_A": 1.913, "bader_charge_e": 3.17}, "O": {"coordination": 2.8, "bond_A": 2.073, "bader_charge_e": -1.35}}}, "r²SCAN": {"a_b_c_A": [5.749, 4.922, 5.236]}, "PBEsol": {"a_b_c_A": [5.715, 4.924, 5.21]}, "gap_eV": {"r²SCAN+rVV10": 3.23, "r²SCAN": 3.22, "PBEsol": 2.89, "HSE06": 4.29}, "last_filled_and_first_empty_levels'_shifts_from_the_polar_phase_eV": {"HSE06": [-0.4, 0.32]}}}, "r²SCAN+rVV10_structure_of_the_polar_phase": {"cell_A": [[10.51, 0.0, 0.0], [0.0, 10.089, 0.0], [0.0, 0.0, 10.142]], "fractional_positions": {"Ba": "0.0060 0.9986 0.0005", "Hf": "0.0186 0.0087 0.4996; 0.9839 0.2442 0.2529; 0.9859 0.2410 0.7509; 0.0139 0.5093 0.9984; 0.0155 0.5094 0.5001; 0.9787 0.7448 0.2574; 0.9833 0.7376 0.7439; 0.2356 0.0140 0.2540; 0.2360 0.0079 0.7456; 0.2630 0.2385 0.9925; 0.2665 0.2418 0.5014; 0.2341 0.5076 0.7519; 0.2736 0.7419 0.9952; 0.2672 0.7444 0.5032; 0.5158 0.0089 0.0008; 0.5173 0.0066 0.5001; 0.4888 0.2409 0.2532; 0.4842 0.2389 0.7513; 0.5170 0.5068 0.9984; 0.5176 0.5042 0.5023; 0.4833 0.7449 0.2473; 0.4872 0.7399 0.7483; 0.7343 0.0127 0.2493; 0.7333 0.0093 0.7502; 0.7639 0.2458 0.0030; 0.7695 0.2407 0.5028; 0.7318 0.5120 0.2513; 0.7345 0.5057 0.7474; 0.7649 0.7363 0.9962; 0.7632 0.7433 0.5022", "W": "0.2315 0.5133 0.2485", "O": "0.1427 0.1650 0.1381; 0.1183 0.1486 0.3786; 0.1329 0.1437 0.6211; 0.1356 0.1609 0.8617; 0.0727 0.4246 0.1947; 0.1895 0.4161 0.4179; 0.0694 0.4090 0.6750; 0.1856 0.4149 0.9352; 0.1453 0.6406 0.1305; 0.1167 0.6421 0.3724; 0.1366 0.6416 0.6228; 0.1174 0.6420 0.8746; 0.0758 0.9076 0.2219; 0.1933 0.9176 0.4455; 0.0665 0.9088 0.6823; 0.2054 0.8990 0.9126; 0.3837 0.1180 0.1256; 0.3692 0.1074 0.3767; 0.3849 0.1072 0.6235; 0.3708 0.1001 0.8745; 0.3127 0.3645 0.1928; 0.4345 0.3394 0.4314; 0.3165 0.3403 0.6795; 0.4304 0.3404 0.9307; 0.3795 0.6002 0.1289; 0.3537 0.6024 0.3668; 0.3855 0.6043 0.6211; 0.3710 0.6039 0.8726; 0.3210 0.8463 0.1738; 0.4352 0.8367 0.4272; 0.3234 0.8382 0.6772; 0.4465 0.8319 0.9334; 0.6291 0.1470 0.1254; 0.6177 0.1452 0.3754; 0.6347 0.1439 0.6246; 0.6103 0.1429 0.8763; 0.5655 0.4082 0.1779; 0.6845 0.4082 0.4289; 0.5669 0.4068 0.6784; 0.6789 0.4081 0.9271; 0.6298 0.6441 0.1260; 0.6090 0.6428 0.3761; 0.6340 0.6425 0.6251; 0.6203 0.6427 0.8736; 0.5678 0.9121 0.1825; 0.6840 0.9108 0.4295; 0.5666 0.9093 0.6779; 0.6883 0.9138 0.9326; 0.8663 0.1252 0.1411; 0.8697 0.1054 0.3797; 0.8867 0.1042 0.6252; 0.8485 0.1287 0.8628; 0.8238 0.3571 0.1776; 0.9362 0.3415 0.4308; 0.8205 0.3422 0.6758; 0.9420 0.3351 0.9386; 0.8857 0.6119 0.1238; 0.8624 0.6072 0.3751; 0.8830 0.6041 0.6214; 0.8675 0.5806 0.8727; 0.8210 0.8473 0.1748; 0.9341 0.8351 0.4380; 0.8143 0.8398 0.6772; 0.9218 0.8051 0.9137"}}, "notes_on_the_results": {"doubts": ["The cell that is listed as tetragonal is so only on average. It has distorted with the cell's own period, and only 47% of the Hf and Zr that could have eight bonds keep them. An undistorted tetragonal phase would lie higher.", "In r²SCAN, the tetragonal phase distorted past our own limits for counting it as that phase. It ended 0.33 Å rms from the pure tetragonal phase, with 2 atoms over 0.7 Å from its sites, and 38% of the way to the polar phase.", "In LDA, the Pbcn phase relaxed to a structure nearer to the polar phase. It ended 0.12 Å rms from the pure polar phase, with 0 atoms over 0.7 Å from its sites, and 4% of the way to another variant of it."]}, "run_times": ["one phase's search with PET-MAD, and its r²SCAN+rVV10 relaxations in our DFT code, 20 runs (96 atoms): 144 to 1,302 s each on 8 vCPUs (AMD EPYC, AMD EPYC 9755, Intel Xeon).", "tighter r²SCAN+rVV10 relaxations of the phases in our DFT code, 15 runs (96 atoms): 68 to 153 s each on 8 vCPUs (AMD EPYC 9755, Intel Xeon 6975P-C, Intel Xeon Platinum 8488C).", "r²SCAN+rVV10 single points in our DFT code, with a search for lower electronic states and Bader charges (96 atoms): 2,752 s on 8 vCPUs (AMD EPYC 9755).", "the phases, bands and saddle relaxed again in r²SCAN, in our DFT code, with steps from PET-MAD (96 atoms): 3,849 s on 8 vCPUs (AMD EPYC 9755).", "tighter r²SCAN relaxations of the phases in our DFT code (96 atoms): 373 s on 8 vCPUs (AMD EPYC 9755).", "r²SCAN single points in our DFT code, with a search for lower electronic states (96 atoms): 1,236 s on 8 vCPUs (AMD EPYC 9755).", "the phases, bands and saddle relaxed again in PBEsol, in our DFT code, with steps from PET-MAD (96 atoms): 1,870 s on 8 vCPUs (AMD EPYC 9755).", "tighter PBEsol relaxations of the phases in our DFT code (96 atoms): 349 s on 8 vCPUs (AMD EPYC 9755).", "PBEsol single points in our DFT code, with a search for lower electronic states (96 atoms): 249 s on 8 vCPUs (AMD EPYC 9755).", "the phases, bands and saddle relaxed again in LDA, in our DFT code, with steps from PET-MAD (96 atoms): 5,595 s on 8 vCPUs (AMD EPYC 9755).", "tighter LDA relaxations of the phases in our DFT code (96 atoms): 224 s on 8 vCPUs (AMD EPYC 9755).", "LDA single points in our DFT code, with a search for lower electronic states (96 atoms): 273 s on 8 vCPUs (AMD EPYC 9755).", "HSE06 single points in our DFT code, with a search for lower electronic states, 2 runs (96 atoms): 84 to 90 s each on one H100.", "r²SCAN+rVV10 single points in our DFT code, with a search for lower electronic states, 3 runs (96 atoms): 322 to 445 s each on 8 vCPUs (AMD EPYC 9755)."]}